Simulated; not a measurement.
{"formula": "HfTi2Ni4Sb4", "space_group": "I-42m", "property": "lattice thermal conductivity", "of": {"temperature_K": 300}, "method": {"name": "the phonons' Boltzmann equation with three-phonon, four-phonon and isotope scattering, and wave-like tunnelling between branches, on forces from r²SCAN", "program": "The DFT code, phono3py 4.13 and FourPhonon 1.3, with our own scripts for the force constants", "known_error": "In our test of r²SCAN near 300 K on 44 crystals that are bonded in three dimensions, it lay typically 13% above single crystals' measured values and 50% above polycrystals', and one in ten was off by a factor of 2."}, "notes": ["Hf and Ti are ordered here on sites with like surroundings, over which a real sample may mix them at random. The conductivity is the ordered model's. Scattering by disorder is left out, so the disordered alloy's may be several times lower, above all where it mixes unlike masses.", "The conductivity is a mean over directions, for the perfect lattice as it is at 0 K, whether or not that survives to this temperature.", "The force constants were fitted to the forces in 126 randomly displaced supercells, with Born charges found by perturbation theory with r²SCAN.", "The strongest bonds set the cubic forces' share, which says little of a loosely held atom.", "The carriers' medians are weighted by the heat that each mode carries, and that of the free path needn't be the product of the other two. These medians follow whichever modes still carry the heat, so more scattering can raise them.", "Branches are counted from the lowest at each wavevector.", "The phonons' mesh has 810 wavevectors, and a listed mode's share of the heat is that of all its equivalent wavevectors together. The modes nearest Γ also stand for the longer waves that the mesh misses, so their shares, and those of the lowest frequencies, depend on the mesh.", "Tunnelling between branches is in the conductivity, and is left out of the shares of the heat and of the medians.", "The grains' walls are taken to scatter every phonon. The values by axis within one grain include tunnelling.", "An element's sites are numbered in the order in which the structure lists them.", "Wavevectors q are in the reciprocal axes of the conventional cell.", "The values leave out spin–orbit coupling."], "caution": "The crystal's structure or ground state is in some doubt; see the notes after the results.", "values": {"conductivity_W_per_m_K": 8.9, "conductivity_by_axis_W_per_m_K": {"a": 8.9, "b": 8.9, "c": 9.0}, "isotopically_pure_conductivity_W_per_m_K": 9.0, "conductivity_in_100_nm_grains_W_per_m_K": 4.6, "conductivity_by_axis_within_one_100_nm_grain_W_per_m_K": {"a": 4.7, "b": 4.7, "c": 4.5}, "frequency_below_which_heat_is_carried_in_100_nm_grains_cm-1": {"50%": 68, "90%": 146}, "percent_of_heat_by_the_lowest_three_branches_in_100_nm_grains": 75, "lattice_thermal_diffusivity_mm2_per_s": 4.3, "isochoric_heat_capacity_MJ_per_m3_K": 2.05, "heat_carriers": {"median_free_path_nm": 92, "median_speed_km_per_s": 2.7, "median_lifetime_ps": 28, "percent_of_heat_capacity_that_carries_half_the_heat": 0.83}, "frequency_below_which_heat_is_carried_cm-1": {"50%": 53, "90%": 117}, "percent_of_heat_by_frequency_cm-1": {"0 to 20": 7, "20 to 40": 22, "40 to 60": 28, "60 to 80": 22, "80 to 100": 8, "100 to 120": 3, "120 to 140": 4, "140 to 160": 2, "over 160": 4}, "percent_of_heat_by_branch": {"1": 26, "2": 28, "3": 32, "4": 2, "5": 1, "6": 1, "7 to 33": 10}, "modes_that_carry_the_most_heat": [{"branch": 3, "at": "q = (1/9, 0, 1/5)", "equivalent_wavevectors": 8, "frequency_cm-1": 43, "speed_km_per_s": 4.9, "lifetime_ps": 53, "percent_of_heat": 4.4}, {"branch": 3, "at": "q = (1/9, 0, 0)", "equivalent_wavevectors": 4, "frequency_cm-1": 32, "speed_km_per_s": 5.1, "lifetime_ps": 74, "percent_of_heat": 4.1}, {"branch": 3, "at": "q = (1/9, 1/9, 1/5)", "equivalent_wavevectors": 8, "frequency_cm-1": 53, "speed_km_per_s": 4.8, "lifetime_ps": 41, "percent_of_heat": 3.0}, {"branch": 3, "at": "q = (0, 0, 1/5)", "equivalent_wavevectors": 2, "frequency_cm-1": 28, "speed_km_per_s": 4.9, "lifetime_ps": 130, "percent_of_heat": 2.9}, {"branch": 2, "at": "q = (1/9, 0, 1/5)", "equivalent_wavevectors": 8, "frequency_cm-1": 25, "speed_km_per_s": 2.9, "lifetime_ps": 92, "percent_of_heat": 2.8}, {"branch": 3, "at": "q = (1/9, 1/9, 0)", "equivalent_wavevectors": 4, "frequency_cm-1": 46, "speed_km_per_s": 4.9, "lifetime_ps": 56, "percent_of_heat": 2.5}, {"branch": 1, "at": "q = (1/9, 0, 0)", "equivalent_wavevectors": 4, "frequency_cm-1": 18, "speed_km_per_s": 2.8, "lifetime_ps": 140, "percent_of_heat": 2.4}, {"branch": 1, "at": "q = (1/9, 0, 1/5)", "equivalent_wavevectors": 8, "frequency_cm-1": 24, "speed_km_per_s": 2.8, "lifetime_ps": 76, "percent_of_heat": 2.1}], "heat_capacity_weighted_anharmonic_linewidth_percent_of_frequency": 0.55, "cubic_forces_at_classical_thermal_displacements_percent_of_harmonic": 14, "four_phonon_percent_of_heat_carrying_phonons_scattering": 2, "tunnelling_percent_of_conductivity": 1}, "structure": {"cell": {"a": 5.94, "c": 11.722}, "sites": [["Hf", "2a", 0, 0, 0], ["Ti", "4d", 0, 0.5, 0.25], ["Ni", "8i", 0.2403, 0.2403, 0.1323], ["Sb", "4c", 0, 0.5, 0], ["Sb", "4e", 0, 0, 0.263]], "relaxed_in": "r²SCAN", "starting_structure": "a calculated one from the Open Quantum Materials Database"}, "ground_state": {"method": "r²SCAN", "program": "dft", "energy_above_hull_meV_per_atom": 6, "magnetic_order": "none"}, "notes_on_the_results": {"notes": ["The conductivity would be 2% higher without four-phonon scattering, and unchanged in the relaxation-time approximation.", "Our own correction for the longest sound waves, which phono3py's mesh samples poorly, gives 13% of the conductivity.", "By the fitted force constants, the lowest optical mode at Γ is 103 cm⁻¹, moving the atoms mostly perpendicular to c, with 77% of its kinetic energy on Sb (74% on Sb1) and 18% on Hf; and the lowest mode of the waves that double the cell, at q = (1/2, 0, 1/2), is 70 cm⁻¹, with 53% of its kinetic energy on Sb (27% on Sb1 and 27% on Sb2), 24% on Hf and 19% on Ni. A mode can be low because its atoms are heavy, so these shares needn't show which atom is held most loosely.", "A separate calculation of its harmonic spectrum, by frozen waves, found no imaginary mode at its own wavevectors.", "The remaining notes are on the crystal's structure and ground state.", "Without spin–orbit coupling, a narrow gap in r²SCAN of a compound of Sb, Te, Hg or Tl can be too wide as well as too narrow."]}, "run_times": {"this_property": ["Drawing of randomly displaced supercells: 1 s on 4 vCPUs (AMD EPYC).", "r²SCAN single point, 104 runs: from 13 s (44 atoms, 2×2×2 k-mesh) to 48 s (55 atoms, 16 k-points) on 16 vCPUs (AMD EPYC), summing to 40 min.", "r²SCAN single point, 26 runs (33 atoms): from 34 s (9 k-points) to 49 s (12 k-points) on 4 vCPUs (AMD EPYC), summing to 18 min.", "r²SCAN DFPT permittivity and Born charges with their ground state (11 atoms, 147 k-points, further k-points of its own for the field's response): 21 s on 16 vCPUs (AMD EPYC).", "phono3py and FourPhonon, phonon Boltzmann transport with three-phonon scattering and randomly sampled four-phonon processes, after a fit of force constants to given forces (11 atoms, 810 three-phonon q-points): 3.5 min on 16 vCPUs (AMD EPYC).", "Together these used 13 vCPU-hours."]}}